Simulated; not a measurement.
{"formula": "C11H14O2S", "space_group": "P2_1", "property": "relaxed structure and formation energy", "method": {"name": "r²SCAN+rVV10", "program": "dft", "known_error": "On molecular and organic crystals with hydrogen in our tests, none with a Hubbard U, it put 14 formation energies 0.1 eV per atom below their measured enthalpies, and made volumes 5% too small, on average. Its competing phases and elements may have used any of our builds. Put on one zero, their energies agreed within 0.13 meV per atom in nine of ten, but about one magnetic run in fifty ended in another state."}, "notes": ["The hull is built from a list of measured and predicted phases of these elements, in the same method. Most of those were relaxed by a learned potential and then loosely by DFT, which in a few left the potential's cell as it was.", "The formation energy leaves out zero-point energy, which matters with so much hydrogen.", "The cohesive energy is relative to free atoms, and not to free molecules.", "An organic compound can lie far above the hull and still keep, since its bonds change only over high barriers.", "The groups are judged by their atoms' distances, and leave out bonds to metals.", "A label such as C1 counts that element's sites, in the structure's order.", "The formation energy is relative to graphite, H₂ molecules, O₂ molecules and orthorhombic S₈.", "Our list of phases has no other structure of this formula, so none was compared.", "In a crystal of molecules, the gap in r²SCAN+rVV10 was typically 35 to 45% narrower than by G₀W₀ in our tests."], "structure": {"cell": {"a": 7.378, "b": 5.919, "c": 11.153, "beta": 91.54}, "sites": [["C", "2a", 0.0061, 0, 0.3047], ["C", "2a", 0.0843, 0.1863, 0.3837], ["C", "2a", 0.1188, 0.4086, 0.3188], ["C", "2a", 0.1809, 0.9895, 0.9895], ["C", "2a", 0.2185, 0.1499, 0.9028], ["C", "2a", 0.27, 0.7822, 0.9897], ["C", "2a", 0.3435, 0.1025, 0.8154], ["C", "2a", 0.3974, 0.7364, 0.9029], ["C", "2a", 0.4272, 0.3557, 0.2798], ["C", "2a", 0.4346, 0.8961, 0.8148], ["C", "2a", 0.439, 0.1204, 0.3353], ["H", "2a", 0.0108, 0.7245, 0.5454], ["H", "2a", 0.0446, 0.3607, 0.6419], ["H", "2a", -0.0077, 0.4611, 0.2738], ["H", "2a", 0.1075, 0.5697, 0.7485], ["H", "2a", 0.0841, 1.03, 0.0575], ["H", "2a", 0.1046, 0.9313, 0.2432], ["H", "2a", 0.151, 0.3122, 0.904], ["H", "2a", 0.161, 0.5404, 0.3831], ["H", "2a", 0.2429, 0.6565, 0.0579], ["H", "2a", 0.3709, 0.226, 0.7463], ["H", "2a", 0.3965, -0.0107, 0.2715], ["H", "2a", 0.4247, 0.5868, 0.6287], ["H", "2a", 0.4496, 0.4819, 0.3511], ["H", "2a", 0.4681, 0.5758, 0.9052], ["O", "2a", 0.2497, 0.3914, 0.2279], ["O", "2a", 0.2785, 0.8561, 0.4941], ["S", "2a", 0.2934, 0.1025, 0.463]], "relaxed_in": "r²SCAN+rVV10", "before_relaxation": {"source": "a measured one from the Crystallography Open Database", "space_group": "P2_1", "cell": {"a": 7.539, "b": 6, "c": 11.454, "beta": 91.31}, "sites": [["C", "2a", 0.0156, 0, 0.305], ["C", "2a", 0.0877, 0.1814, 0.3817], ["C", "2a", 0.1256, 0.4037, 0.3203], ["C", "2a", 0.1842, 0.956, 0.9815], ["C", "2a", 0.2142, 0.1136, 0.8948], ["C", "2a", 0.2812, 0.7574, 0.9805], ["C", "2a", 0.3395, 0.0729, 0.81], ["C", "2a", 0.4064, 0.7171, 0.896], ["C", "2a", 0.4288, 0.344, 0.2862], ["C", "2a", 0.435, 0.8783, 0.8068], ["C", "2a", 0.4379, 0.1126, 0.3388], ["H", "2a", 0.0042, 0.7125, 0.5588], ["H", "2a", 0.0116, 0.3693, 0.6473], ["H", "2a", 0.0144, 0.4596, 0.2832], ["H", "2a", 0.0928, 0.5519, 0.7352], ["H", "2a", 0.0995, 0.983, 0.04], ["H", "2a", 0.104, 0.9596, 0.2472], ["H", "2a", 0.149, 0.2491, 0.8936], ["H", "2a", 0.1652, 0.5144, 0.3795], ["H", "2a", 0.2611, 0.6481, 0.0388], ["H", "2a", 0.3596, 0.1835, 0.7524], ["H", "2a", 0.4023, 0.0006, 0.2794], ["H", "2a", 0.439, 0.5798, 0.6346], ["H", "2a", 0.4505, 0.4557, 0.3497], ["H", "2a", 0.4728, 0.5825, 0.8975], ["O", "2a", 0.2571, 0.385, 0.2339], ["O", "2a", 0.2732, 0.8543, 0.4926], ["S", "2a", 0.2895, 0.0988, 0.4622]]}}, "values": {"formation_energy_eV_per_atom": -0.167, "energy_above_hull_meV_per_atom": 177, "cohesive_energy_eV_per_atom": 4.68, "band_gap_eV": 3.95, "gap_is_direct": false, "least_direct_gap_eV": 3.99, "density_g_per_cm3": 1.43, "volume_Å3_per_atom": 8.69, "magnetic_order": "none", "covalent_groups_of_non_metals_per_formula_unit": {"C11H14O2S": 1}, "dimensions_of_bonding": 0, "is_polar": true, "nearest_neighbours_Å": {"C–H": 1.08, "C–C": 1.39, "C–O": 1.42, "O–S": 1.5}, "neighbours": {"C1": "3 H at 1.09 Å and 1 C at 1.52 Å", "C2": "1 H at 1.09 Å, 2 C at 1.52 and 1.53 Å (C–C–C 115°) and 1 S at 1.83 Å", "C3": "2 H at 1.09 and 1.10 Å (109° apart), 1 O at 1.42 Å and 1 C at 1.53 Å (O–C–C 114°)", "C4, C5, C6, C7 and C8": "1 H at 1.08 to 1.09 Å and 2 C at 1.39 to 1.40 Å (C–C–C 120 to 121°)", "C9": "1 H at 1.10 Å, 1 O at 1.43 Å and 2 C at 1.51 and 1.53 Å", "C10": "3 C (1 at 1.39, 1 at 1.40 and 1 at 1.51 Å)", "C11": "2 H at 1.09 Å (111° apart), 1 C at 1.53 Å and 1 S at 1.81 Å (C–C–S 110°)", "H1, H2, H3, H4, H5, H6, H7, H8, H9, H10, H11, H12, H13 and H14": "1 C at 1.08 to 1.10 Å", "O1": "2 C at 1.42 and 1.43 Å (111° apart)", "O2": "1 S at 1.50 Å", "S": "1 O at 1.50 Å and 2 C at 1.81 and 1.83 Å"}, "lowest_mixture_of_other_formulas": [{"formula": "CH4", "space_group": "I-43m", "share_of_atoms": 0.446, "formation_energy_eV_per_atom": -0.258, "structure_is_from": "the Materials Project"}, {"formula": "C", "share_of_atoms": 0.304}, {"formula": "H2O", "space_group": "R-3", "share_of_atoms": 0.214, "formation_energy_eV_per_atom": -1.067, "structure_is_from": "the Materials Project"}, {"formula": "S", "share_of_atoms": 0.036}], "energy_above_that_mixture_meV_per_atom": 177}, "measured": ["Measured at 120 K: a = 7.539 Å, b = 6.000 Å, c = 11.454 Å and β = 91.31° (Bedford et al., Organic & biomolecular chemistry, 2005; COD 7150031). The relaxed volume is 6.0% smaller. In the measured cell, the relaxed fractional coordinates put every atom but H within 0.17 Å of its measured place, and every H within 0.32 Å. A measured place of H is often rough, above all where it was found with X-rays, which hardly see H and put it too near the atom that it is bonded to."], "notes_on_the_results": {"notes": ["DFT reaches this structure both by itself and after a learned potential has taken the relaxation's first steps. No distortion of lower symmetry was looked for, except any that an order of spins or orbitals brings, so the crystal may be unstable against one.", "Its volume ends 6% smaller than in the measured structure from which it began. The calculation leaves out thermal and zero-point expansion.", "The strongest bonds, judged by their lengths, form separate C₁₁H₁₄O₂S groups, and the shortest contact between those is H–H at 2.15 Å. Between atoms other than H it is C–O at 3.11 Å.", "No moments survive from a start with parallel spins.", "The band gap is indirect, from the zone-boundary point k = (0, 0, 0.5) to the zone-boundary point k = (0.5, 0, 0). The least direct gap lies at the zone-boundary point k = (0.5, 0, 0). Here k is in the reciprocal axes of the conventional cell."]}, "run_times": {"relaxation_and_ground_state": ["The learned potential PET-MAD, first guess at the structure, which DFT may not use (56 atoms): 38 s on 4 vCPUs (AMD EPYC).", "r²SCAN+rVV10 single point, 2 runs (56 atoms, 18 k-points, spin-polarised): 14 s each on 16 vCPUs (AMD EPYC).", "r²SCAN+rVV10 relaxation, 4 runs (56 atoms): from 14 s (18 k-points, 5 steps) to 34 s (18 k-points, 13 steps) on 16 vCPUs (AMD EPYC), summing to 87 s.", "r²SCAN+rVV10 single point with band energies, 2 runs (56 atoms, 18 k-points): 13 s (bands at 15 k-points) and 25 s (bands at 72 k-points) on 16 vCPUs (AMD EPYC).", "Together these used 43 vCPU-minutes."]}}